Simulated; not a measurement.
{"formula": "Rb2TiF6", "space_group": "Fm-3m", "property": "elastic stiffness", "method": {"name": "r²SCAN, from the stresses under strains of about 1% with the atoms relaxed, at 0 K", "program": "dft", "known_error": "In our tests of r²SCAN on semiconductors and insulators without moments, the bulk modulus was typically 6% from the measured one (167 crystals), and the shear modulus 4%, mostly too high (57)."}, "notes": ["The constants are the independent ones, in Voigt's notation.", "The first three moduli are a polycrystal's, as Hill's means of Reuss's and Voigt's bounds, and they give the sound speeds and the Debye temperature. The hydrostatic bulk modulus is a single crystal's, in the limit of zero pressure. The minimum conductivity is Cahill's estimate of what vibrations alone would carry in the same solid fully disordered, at high temperature, and isn't the crystal's.", "An elastically stable crystal can still have unstable vibrations.", "The remaining notes are on the crystal's structure and ground state.", "The gap of a halide in r²SCAN is typically 25 to 35% too narrow, by our tests."], "values": {"bulk_modulus_GPa": 19.4, "shear_modulus_GPa": 8.0, "young_modulus_GPa": 21.1, "poisson_ratio": 0.32, "elastically_stable": true, "elastic_constants_GPa": {"C11": 29.2, "C12": 14.5, "C44": 8.5}, "density_g_per_cm3": 3.51, "hydrostatic_bulk_modulus_GPa": 19.4, "bulk_modulus_bounds_GPa": [19.4, 19.4], "shear_modulus_bounds_GPa": [8.0, 8.0], "universal_anisotropy_index": 0.03, "bulk_over_shear_modulus": 2.42, "young_moduli_along_x_y_z_GPa": [19.6, 19.6, 19.6], "linear_compressibilities_along_x_y_z_per_TPa": [17.2, 17.2, 17.2], "longitudinal_sound_speed_km_per_s": 2.93, "transverse_sound_speed_km_per_s": 1.51, "mean_sound_speed_km_per_s": 1.69, "debye_temperature_K": 194, "minimum_lattice_thermal_conductivity_W_per_m_K": 0.49}, "measured": ["Measured on Rb2TiF6 (P-3m1): density 3.6 g/cm³."], "structure": {"cell": {"a": 8.574}, "sites": [["Rb", "8c", 0.25, 0.25, 0.25], ["Ti", "4a", 0, 0, 0], ["F", "24e", 0.2182, 0, 0]], "relaxed_in": "r²SCAN", "starting_structure": "a calculated one from the Materials Cloud three-dimensional crystals database, as copied in the data set Massive Atomic Diversity"}, "ground_state": {"method": "r²SCAN", "program": "dft", "energy_above_hull_meV_per_atom": 19, "magnetic_order": "none"}, "notes_on_the_results": {"notes": ["The remaining notes are on the crystal's structure and ground state.", "The crystal lies 19 meV per atom above another structure of this formula, one built by analogy with a form of Rb₂HfF₆, in space group P-3m1."]}, "run_times": {"this_property": ["r²SCAN relaxation in a fixed cell for the elastic constants, 3 runs (9 atoms, 5×5×5 k-mesh): from 7 s (1 step) to 12 s (3 steps) on 4 vCPUs (AMD EPYC), summing to 31 s."]}}